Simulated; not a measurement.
{"material": "AlN with Mg on 8.33% of the cation sites and Zr on 8.33% of the cation sites, as a (0001) film at +1% biaxial strain", "series": ["AlN with 4 Mg on cation sites and 4 X on cation sites, in a cell of 48 formula units, as a film at +1% strain: the element X changes", "AlN with 4 Mg on cation sites and 4 Zr on cation sites, in a cell of 48 formula units, as a film: the strain changes", "AlN with 4 X on cation sites and 4 Zr on cation sites, in a cell of 48 formula units, as a film at +1% strain: the element X changes", "AlN with n Mg on cation sites and n Zr on cation sites, in a cell of 48 formula units, as a film at +1% strain: the number n changes"], "method": "Plane-wave PAW DFT in our DFT code, with static nuclei, in a neutral periodic cell of 48 formula units, Al40Mg4Zr4N48. Structures were searched with the learned potential PET-MAD, which also proposed the steps, and relaxed on r²SCAN+rVV10's forces at the k-point (¼, ¼, ¼). Values in r²SCAN, PBEsol and LDA are each relaxed again in that functional, on its own lattice, and HSE06's are single points on the r²SCAN+rVV10 structures. Energies, gaps and charges are taken on four k-points that include Γ, after a search for lower electronic states, which also tries spin in the main method, and in the others if the gap is narrow. A gap is between the last filled and the first empty level there, a defect's included. The smooth cutoff is centred at 570 eV, or 510 eV in HSE06. The film is a bulk cell with no surfaces, whose plane is held at this strain from the same composition's stress-free wurtzite phase (positive is tensile). Its height is free. The cations are in one fixed quasi-random arrangement. Coordinations are Hoppe's effective ones, with their weighted bond lengths. The layered structure is the wurtzite's own cell, relaxed with each column's mean buckling held at zero, so it needn't be a minimum. Two cells' levels are lined up by the mean electrostatic potential at their N atoms. There is no vibrational, surface or interface energy.", "known_errors": ["The checks against measurements give mean differences, for r²SCAN+rVV10 unless another method is named. Our marks were set beforehand. A value's is in brackets, and changes between compositions or stresses have to be within 50% of their size, with 80% going the right way.", "The lattice constant a, against AlScN and GaScN films: 0.8% off on 13 values (mark 1%); the changes are 31% off; 9 of 9 go the right way. This met our marks.", "The ratio c/a, against AlScN, AlBN, GaScN and ZnMgO films: 0.9% off on 20 values (mark 1.5%); the changes are 33% off; 12 of 12 go the right way. This met our marks.", "The HSE06 gap, against AlScN, AlBN, AlYN and ZnMgO films: 12% off on 13 values (mark 10%); the changes are 39% off; 7 of 8 go the right way. This missed our marks.", "The dopant's share past which rock salt is lower than wurtzite, against where it first appears in films: 33% off on 4 values (mark 25%). This missed our marks. It's 49% against 35 to 40% in AlScN, 37% against 58% in ZnMgO, and 19% against 30% in AlCrN.", "Other dopants weren't checked, nor the effects of vacancies or strain.", "VASP's r²SCAN+rVV10 differs by 1% on 7 energies (of 339 meV per formula unit on average).", "In undoped crystals, on 33 energies (of 350 meV per formula unit on average), the differences from the RPA are 3% for r²SCAN+rVV10, 5% for r²SCAN, 9% for PBEsol, 6% for LDA and 4% for HSE06.", "A doped cell's stress-free phases are searched twice, the second time harder. So a lower form may remain.", "Another quasi-random arrangement of the dopants changed 36 energies between phases by 5% on average, and 27 meV per formula unit at most."], "energy_over_the_wurtzite_phase_meV_per_formula_unit": {"layered hexagonal (held flat)": {"r²SCAN+rVV10": 256.0, "r²SCAN": 262.5, "PBEsol": 222.3, "LDA": 222.9, "HSE06": 251.7, "methods_agree_on_the_sign": "yes"}}, "lowest_of_these": {"r²SCAN+rVV10": "wurtzite", "r²SCAN": "wurtzite", "PBEsol": "wurtzite", "LDA": "wurtzite", "HSE06": "wurtzite"}, "changes": {"from": "AlN with Mg on 8.33% of the cation sites and Zr on 8.33% of the cation sites, as a (0001) film at 0% biaxial strain", "the layered hexagonal (held flat) phase's energy over the wurtzite phase's, in meV per formula unit": {"r²SCAN+rVV10": -67.0, "r²SCAN": -65.7, "PBEsol": -65.1, "LDA": -67.8, "HSE06": -65.8, "methods_agree_on_the_sign": "yes"}, "the wurtzite phase's gap, in eV": {"r²SCAN+rVV10": -0.05, "r²SCAN": -0.04, "PBEsol": -0.04, "LDA": -0.05, "HSE06": -0.05, "methods_agree_on_the_sign": "yes"}, "the wurtzite phase's last filled and first empty levels, in eV": {"HSE06": [0.09, 0.04]}}, "phases": {"wurtzite": {"search": "PET-MAD relaxed 17 starts, of which 17 kept this phase, and r²SCAN+rVV10 refined 1.", "r²SCAN+rVV10": {"a_A": 3.206, "c_A": 4.965, "c_over_a": 1.549, "mean_u": 0.3901, "least_and_most_buckling_of_a_column_A": [0.31, 0.62], "volume_per_cation_site_A3": 22.1, "by_element": {"Al": {"coordination": 4.0, "bond_A": 1.905, "bader_charge_e": 2.5}, "Mg": {"coordination": 4.0, "bond_A": 2.067, "bader_charge_e": 1.7}, "Zr": {"coordination": 4.0, "bond_A": 2.065, "bader_charge_e": 2.3}, "N": {"coordination": 3.9, "bond_A": 1.924, "bader_charge_e": -2.41}}, "mean_stress_in_the_plane_GPa": 3.9}, "r²SCAN": {"a_A": 3.21, "c_A": 4.974}, "PBEsol": {"a_A": 3.214, "c_A": 4.964}, "LDA": {"a_A": 3.19, "c_A": 4.921}, "gap_eV": {"r²SCAN+rVV10": 2.88, "r²SCAN": 2.9, "PBEsol": 2.48, "LDA": 2.46, "HSE06": 3.68}}, "layered hexagonal (held flat)": {"r²SCAN+rVV10": {"a_A": 3.206, "c_A": 4.436, "c_over_a": 1.384, "mean_u": 0.5, "least_and_most_buckling_of_a_column_A": [0.0, 0.0], "volume_per_cation_site_A3": 19.74, "by_element": {"Al": {"coordination": 3.7, "bond_A": 1.861, "bader_charge_e": 2.52}, "Mg": {"coordination": 4.3, "bond_A": 2.012, "bader_charge_e": 1.7}, "Zr": {"coordination": 4.3, "bond_A": 2.039, "bader_charge_e": 2.29}, "N": {"coordination": 3.7, "bond_A": 1.88, "bader_charge_e": -2.43}}, "mean_stress_in_the_plane_GPa": -22.1}, "r²SCAN": {"a_A": 3.21, "c_A": 4.451}, "PBEsol": {"a_A": 3.214, "c_A": 4.428}, "LDA": {"a_A": 3.19, "c_A": 4.381}, "gap_eV": {"r²SCAN+rVV10": 2.0, "r²SCAN": 2.02, "PBEsol": 1.61, "LDA": 1.56, "HSE06": 2.74}, "last_filled_and_first_empty_levels'_shifts_from_the_wurtzite_phase_eV": {"HSE06": [1.06, 0.12]}}}, "r²SCAN+rVV10_structure_of_the_wurtzite_phase": {"cell_A": [[9.618, 0.0, 0.0], [0.0, 11.106, 0.0], [0.0, 0.0, 9.929]], "fractional_positions": {"Al": "0.9999 0.9997 0.9987; 0.1656 0.2463 0.9983; 0.0018 0.1612 0.2514; 0.1638 0.4075 0.2488; 0.9985 0.9987 0.5025; 0.1629 0.2451 0.5025; 0.9996 0.1655 0.7502; 0.1635 0.4115 0.7529; 0.0063 0.5032 0.9942; 0.1596 0.7562 0.9944; 0.0024 0.6730 0.2545; 0.1621 0.9253 0.2524; 0.9962 0.5005 0.5082; 0.1603 0.7589 0.5063; 0.0001 0.6687 0.7497; 0.1652 0.9205 0.7511; 0.3322 0.0003 0.9979; 0.5012 0.2483 0.9994; 0.3317 0.1682 0.2502; 0.5013 0.4021 0.2485; 0.5029 0.2425 0.5027; 0.3341 0.1624 0.7508; 0.3327 0.4916 0.0007; 0.4988 0.7564 0.9894; 0.5018 0.9297 0.2550; 0.5036 0.7587 0.5108; 0.4980 0.9201 0.7513; 0.8326 0.2446 0.9931; 0.6660 0.1586 0.2526; 0.6696 0.9979 0.5028; 0.8333 0.2453 0.5061; 0.6650 0.1652 0.7507; 0.8356 0.4164 0.7554; 0.6619 0.4982 0.9898; 0.8404 0.7539 0.9935; 0.8362 0.9240 0.2528; 0.6728 0.4986 0.5128; 0.8368 0.7529 0.5076; 0.6707 0.6698 0.7524; 0.8360 0.9180 0.7518", "Mg": "0.3319 0.0026 0.4983; 0.5015 0.4094 0.7513; 0.3305 0.6695 0.7556; 0.6673 0.0001 0.9953", "Zr": "0.3269 0.6711 0.2268; 0.3322 0.4956 0.4943; 0.8381 0.4121 0.2400; 0.6688 0.6740 0.2440", "N": "0.9992 0.0027 0.1914; 0.1614 0.2472 0.1907; 0.9972 0.1647 0.4433; 0.1468 0.4098 0.4391; 0.9988 0.0030 0.6930; 0.1645 0.2477 0.6945; 0.9999 0.1659 0.9418; 0.1661 0.4135 0.9455; 0.0157 0.5101 0.1884; 0.1505 0.7633 0.1884; 0.9988 0.6643 0.4453; 0.1525 0.9143 0.4388; 0.0002 0.4994 0.6988; 0.1541 0.7579 0.6943; 0.0012 0.6657 0.9413; 0.1650 0.9192 0.9448; 0.3311 0.0029 0.1959; 0.5030 0.2419 0.1934; 0.3314 0.1840 0.4375; 0.5197 0.4100 0.4418; 0.3303 0.9991 0.7041; 0.4994 0.2347 0.6892; 0.3325 0.1680 0.9458; 0.4973 0.4154 0.9575; 0.3331 0.4823 0.2047; 0.5006 0.7695 0.1844; 0.3333 0.6806 0.4434; 0.5125 0.9134 0.4423; 0.3204 0.4934 0.6930; 0.5117 0.7546 0.6981; 0.3295 0.6631 0.9769; 0.4878 0.9141 0.9398; 0.6699 0.9987 0.2035; 0.8342 0.2355 0.1888; 0.6708 0.1647 0.4446; 0.8343 0.4153 0.4495; 0.6703 0.9995 0.6961; 0.8344 0.2516 0.6965; 0.6663 0.1788 0.9385; 0.8369 0.4176 0.9546; 0.6551 0.4951 0.1862; 0.8473 0.7581 0.1893; 0.6689 0.6649 0.4522; 0.8351 0.9146 0.4454; 0.6797 0.5057 0.7006; 0.8353 0.7509 0.6966; 0.6685 0.6682 0.9520; 0.8466 0.9120 0.9394"}}, "run_times": ["one phase's search with PET-MAD, and its r²SCAN+rVV10 relaxations in our DFT code (96 atoms): 162 s on 4 vCPUs (AMD EPYC).", "one phase's search with PET-MAD, and its r²SCAN+rVV10 relaxations in our DFT code (96 atoms): 140 s on 8 vCPUs (AMD EPYC).", "one phase's r²SCAN+rVV10 relaxations in our DFT code as a clamped film, with starts and steps from PET-MAD (96 atoms): 137 s on 8 vCPUs (Intel Xeon).", "one route's r²SCAN+rVV10 relaxations and elastic bands in our DFT code, with starts and steps from PET-MAD (96 atoms): 515 s on 8 vCPUs (AMD EPYC 9755).", "r²SCAN+rVV10 single points in our DFT code, with a search for lower electronic states and Bader charges (96 atoms): 360 s on 8 vCPUs (AMD EPYC 9755).", "the phases, bands and saddle relaxed again in r²SCAN, in our DFT code, with steps from PET-MAD (96 atoms): 294 s on 8 vCPUs (AMD EPYC 9755).", "r²SCAN single points in our DFT code, with a search for lower electronic states (96 atoms): 151 s on 8 vCPUs (AMD EPYC 9755).", "the phases, bands and saddle relaxed again in PBEsol, in our DFT code, with steps from PET-MAD (96 atoms): 347 s on 8 vCPUs (AMD EPYC 9755).", "PBEsol single points in our DFT code, with a search for lower electronic states (96 atoms): 41 s on 8 vCPUs (AMD EPYC 9755).", "the phases, bands and saddle relaxed again in LDA, in our DFT code, with steps from PET-MAD (96 atoms): 376 s on 8 vCPUs (AMD EPYC 9755).", "LDA single points in our DFT code, with a search for lower electronic states (96 atoms): 41 s on 8 vCPUs (AMD EPYC 9755).", "HSE06 single points in our DFT code, with a search for lower electronic states (96 atoms): 24 s on one H100."]}